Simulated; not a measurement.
{"formula": "PtTi3S8", "space_group": "R-3m", "property": "Seebeck coefficient against doping and temperature", "of": {"carriers": "holes"}, "method": {"name": "Boltzmann equation at a constant relaxation time, on r²SCAN's bands with spin–orbit coupling and without rVV10", "program": "The DFT code and BoltzTraP2 26.3.1", "known_error": "In our tests on 18 doped crystals with gaps under 1 eV in r²SCAN, it missed 76 measured coefficients by 24 μV/K in the median, and nine in ten by under 100."}, "notes": ["BoltzTraP2 interpolated the bands from 275 k-points that symmetry leaves distinct, and misses further points near the edges by about 3 meV.", "The undoped values hang on the gap, and the coefficient above all on the assumption that electrons and holes have the same relaxation time. At 300 K they hold only for a perfect crystal, since a real one's defects can outnumber so few carriers.", "Each mass is that of one parabolic band with as many holes and the same conductivity or Seebeck coefficient. Those are of the holes alone, and count the undoped crystal's own among them.", "While one sign of carrier conducts, the coefficient depends on how the relaxation time changes with energy, and not on its length. The second set of values has scattering in proportion to the density of states, which in doped crystals missed measurements by more, nearly always falling short, and sometimes had the wrong sign.", "Doping only moves the Fermi level in the static crystal's bands, which is crude at 10²¹ per cm³. Phonon drag and polarons are left out, and whether the crystal can be so doped or so heated isn't calculated."], "caution": "Some of these results are doubtful; see the notes after them.", "structure": {"cell": {"a": 6.796, "c": 17.798}, "sites": [["Pt", "3a", 0, 0, 0], ["Ti", "9e", 0.5, 0, 0], ["S", "6c", 0, 0, 0.2546], ["S", "18h", 0.1652, 0.8348, 0.0799]], "relaxed_in": "r²SCAN+rVV10", "starting_structure": "a calculated one from the Alexandria database"}, "values": {"net_doping_per_cm3": [1e+18, 1e+19, 1e+20, 1e+21], "seebeck_coefficient_microvolt_per_K": {"300 K": [428, 249, 119, 42], "600 K": [124, 277, 205, 95], "900 K": [68, 105, 229, 134]}, "seebeck_coefficient_with_scattering_by_density_of_states_microvolt_per_K": {"300 K": [335, 154, 39, -8], "600 K": [170, 213, 102, 8], "900 K": [124, 135, 139, 34]}, "seebeck_coefficient_by_axis_microvolt_per_K": {"a": {"300 K": [428, 249, 120, 41], "600 K": [138, 283, 204, 93], "900 K": [79, 115, 230, 130]}, "c": {"300 K": [399, 231, 90, 103], "600 K": [-230, 53, 210, 204], "900 K": [-165, -124, 210, 253]}}, "conductivity_over_relaxation_time_1e18_per_ohm_m_s": {"300 K": [0.081, 0.76, 6.2, 37], "600 K": [0.48, 0.77, 5.3, 35], "900 K": [2.4, 2.5, 4.9, 32]}, "conductivity_over_relaxation_time_by_axis_1e18_per_ohm_m_s": {"a": {"300 K": [0.12, 1.1, 9.1, 54], "600 K": [0.7, 1.1, 7.8, 51], "900 K": [3.4, 3.5, 7.2, 46]}, "c": {"300 K": [0.0051, 0.047, 0.31, 1.7], "600 K": [0.055, 0.054, 0.26, 2.3], "900 K": [0.3, 0.29, 0.35, 3.0]}}, "undoped_seebeck_coefficient_microvolt_per_K": {"300 K": 140, "600 K": 90, "900 K": 64}, "undoped_seebeck_coefficient_with_scattering_by_density_of_states_microvolt_per_K": {"300 K": 234, "600 K": 155, "900 K": 123}, "undoped_seebeck_coefficient_by_axis_microvolt_per_K": {"a": {"300 K": 158, "600 K": 104, "900 K": 74}, "c": {"300 K": -290, "600 K": -260, "900 K": -170}}, "undoped_conductivity_over_relaxation_time_1e18_per_ohm_m_s": {"300 K": 0.011, "600 K": 0.47, "900 K": 2.4}, "undoped_conductivity_over_relaxation_time_by_axis_1e18_per_ohm_m_s": {"a": {"300 K": 0.015, "600 K": 0.68, "900 K": 3.4}, "c": {"300 K": 0.0014, "600 K": 0.058, "900 K": 0.3}}, "undoped_carriers_of_each_sign_per_cm3": {"300 K": 8.2e+16, "600 K": 5.1e+18, "900 K": 3.3e+19}, "fermi_level_below_the_valence_band_top_eV": {"300 K": [-0.06, 0.0, 0.1, 0.29], "600 K": [-0.11, -0.07, 0.06, 0.26], "900 K": [-0.1, -0.09, 0.0, 0.23]}, "conductivity_mass_in_electron_masses": {"300 K": [0.35, 0.37, 0.46, 0.77], "600 K": [0.48, 0.49, 0.54, 0.8], "900 K": [0.63, 0.63, 0.66, 0.88]}, "seebeck_mass_in_electron_masses": {"300 K": [0.63, 0.67, 0.96, 1.4], "600 K": [0.95, 0.97, 1.1, 1.7], "900 K": [1.3, 1.3, 1.3, 1.7]}, "highest_power_factor_over_relaxation_time_1e10_W_per_m_K2_s": {"300 K": 9.0, "600 K": 32, "900 K": 57}, "doping_at_that_power_factor_per_cm3": {"300 K": 1e+20, "600 K": 1e+21, "900 K": 1e+21}, "seebeck_coefficient_at_that_power_factor_microvolt_per_K": {"300 K": 102, "600 K": 95, "900 K": 134}, "with_a_coefficient_of_at_least_100_microvolt_per_K": {"highest_power_factor_over_relaxation_time_1e10_W_per_m_K2_s": {"600 K": 30}, "doping_at_that_power_factor_per_cm3": {"600 K": 8e+20}, "seebeck_coefficient_at_that_power_factor_microvolt_per_K": {"600 K": 101}}, "gap_of_these_bands_eV": 0.26}, "ground_state": {"method": "r²SCAN+rVV10", "program": "dft", "energy_above_hull_meV_per_atom": 63, "magnetic_order": "none"}, "notes_on_the_results": {"notes": ["The undoped crystal's own electrons and holes change the coefficient by 10 μV/K or more up to 10¹⁹ per cm³ at 600 K and up to 10²⁰ at 900 K, and the second set's often at heavier doping and lower temperature too. Those values hang on the gap, and on giving electrons and holes the same relaxation time. r²SCAN usually makes a gap too narrow. HSE06 gives these bands a gap of 0.74 eV.", "The bands have a gap of 0.26 eV, against a gap of 0.32 eV without spin–orbit coupling.", "Within 0.3 eV of their top, the valence bands have maxima at Γ (one valley) and at Γ (one valley, 0.08 eV lower).", "The values without an axis are for grains of all orientations side by side. It can conduct under 5% as well along c as it does at best, so the coefficient there is of little use, and a few carriers of the other sign can set it.", "The highest power factor is sought among the dopings of 10¹⁷ to 10²¹ per cm³ that give the coefficient the carriers' own sign, and leave the Fermi level within 0.5 eV of the gap. At 600 and 900 K it is still rising at one of those limits. At 600 K its coefficient is under 100 μV/K in size, so the carriers' own conduction of heat would leave a poor thermoelectric.", "The remaining notes are on the crystal's structure and ground state.", "The crystal's relaxation began in space group C2/m with 12 atoms in the primitive cell, and ended within 0.03 Å of the higher symmetry of space group R-3m.", "In r²SCAN+rVV10, a gap as narrow as this crystal's is often half the real one, or less."]}, "run_times": {"this_property": ["r²SCAN single point, 2 runs (12 atoms): 10 s (48 k-points) and 17 s (180 k-points) on 4 vCPUs (AMD EPYC).", "r²SCAN single point with band energies (12 atoms, 105 k-points, bands at 150 k-points): 16 s on 16 vCPUs (AMD EPYC).", "r²SCAN single point with band energies (12 atoms, 105 k-points, bands at 5 k-points): 12 s on 4 vCPUs (AMD EPYC).", "r²SCAN+SOC single point with band energies, 3 runs (12 atoms, 72 k-points): from 24 s (bands at 55 k-points) to 41 s (bands at 191 k-points) on 16 vCPUs (Intel Xeon), summing to 90 s.", "BoltzTraP2, band interpolation and Boltzmann transport (12 atoms, 9 bands, 275 irreducible k-points): 6 s on 4 vCPUs (AMD EPYC).", "BoltzTraP2, band interpolation and search for valleys (12 atoms, 9 bands, 275 irreducible k-points): 3 s on 4 vCPUs (AMD EPYC).", "Together these used 31 vCPU-minutes."]}}